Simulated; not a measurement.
{"formula": "TlPuVCl6", "space_group": "P-31c", "property": "orbital make-up of the electronic states", "method": {"name": "r²SCAN+U (U = 1 eV on Pu and 1 eV on V), with Löwdin's projections of the states", "program": "dft", "known_error": "We haven't tested it with a U on an f shell, and without a U another choice of orbitals often changes a share by 10 to 60% of itself, and typically moves a centre by 0.1 eV, or by 0.3 for an early metal's d and 0.7 for a metal's p."}, "notes": ["The DFT code projects the states on free atoms' orbitals, made orthogonal by Löwdin's method, and our own script averages over energy, so counts and shares are approximate.", "A shell's centre is the mean energy of the middle 80% of its filled states, over all its element's atoms, and its marks are the means around their 10% and 90% points. Its count includes its share of the bonds, so a formally empty shell has one too.", "Energies are from the valence-band top, and states are counted down to −12 eV, or −17 for Tl 6s, Tl 6p, Pu 6d, V 3d and Cl 3p. A shell may have gaps between its marks, so its centre is a mean and needn't be a level. Weight in a distant band can pull a mark far out, and the centre too.", "The U lowers the filled states of the shell that it acts on and raises the empty ones, so these figures depend on its size.", "In reality the 5f states of Pu are much changed by spin–orbit coupling and by correlation, which are left out, so their figures are only a rough guide.", "The shares of the highest filled and the lowest empty state are means over any states that are degenerate with them. Those within 0.3 eV can differ, since a flatter band nearby can outweigh that state.", "The rest of the states lies in shells that aren't named, such as most elements' outer s, or in no orbital, as between the atoms. Most metals' empty p shells aren't projected on, so their neighbours' counts and shares take in part of that weight.", "The d shell of Pu is wide enough to take in part of the neighbours' states, so its weight in the filled states can be too high.", "These states are calculated without spin–orbit coupling, which would split Tl 6p.", "The remaining notes are on the crystal's structure and ground state.", "In our tests on five chlorides and bromides, the gap in r²SCAN with a U was up to 1.5 eV too narrow.", "r²SCAN+U can choose the wrong magnetic order, or give one to a crystal that really has none."], "caution": "The crystal's structure or ground state is in some doubt; see the notes after the results.", "values": {"filled_shells": {"Tl 6s": {"electrons_per_atom": 2.0, "centre_eV": -4.24, "lower_mark_eV": -5.6, "upper_mark_eV": -2.0}, "Tl 6p": {"electrons_per_atom": 0.6, "centre_eV": null, "lower_mark_eV": null, "upper_mark_eV": -2.6}, "Pu 6d": {"electrons_per_atom": 1.7, "centre_eV": null, "lower_mark_eV": null, "upper_mark_eV": -2.9}, "Pu 5f": {"electrons_per_atom": 5.2, "centre_eV": -1.06, "lower_mark_eV": -2.7, "upper_mark_eV": -0.5}, "V 3d": {"electrons_per_atom": 3.6, "centre_eV": -0.79, "lower_mark_eV": -3.9, "upper_mark_eV": 0.0}, "Cl 3p": {"electrons_per_atom": 5.4, "centre_eV": -3.39, "lower_mark_eV": -4.5, "upper_mark_eV": -2.4}}, "shares_within_0.3_eV_of_the_valence_band_top_percent": {"V 3d": 86, "Cl 3p": 11, "Pu 5f": 1, "Tl 6p": 1, "Pu 6d": 1, "the rest": 1}, "shares_within_0.3_eV_of_the_conduction_band_bottom_percent": {"Pu 5f": 92, "Cl 3p": 6, "V 3d": 1, "the rest": 1}, "shares_of_the_highest_filled_state_percent": {"V 3d": 84, "Cl 3p": 12, "Pu 5f": 1, "Tl 6s": 1, "Pu 6d": 1, "the rest": 1}, "shares_of_the_lowest_empty_state_percent": {"Pu 5f": 92, "Cl 3p": 5, "V 3d": 1, "Tl 6p": 1, "the rest": 1}}, "structure": {"cell": {"a": 6.823, "c": 13.94}, "sites": [["Tl", "2b", 0, 0, 0], ["Pu", "2c", "1/3", "2/3", 0.25], ["V", "2d", "2/3", "1/3", 0.25], ["Cl", "12i", 0.0253, 0.3777, 0.6446]], "relaxed_in": "r²SCAN+U (U = 1 eV on Pu and 1 eV on V)", "starting_structure": "a calculated one from the Alexandria database"}, "ground_state": {"method": "r²SCAN+U", "program": "dft", "energy_above_hull_meV_per_atom": 38, "magnetic_order": "antiferromagnetic"}, "notes_on_the_results": {"notes": ["Part of Tl 6p lies far down, among the s bands, which pull its lower mark down to −15.5 eV, and can pull its centre too, which comes out at −5.88 eV, so neither is given as a value.", "Part of Pu 6d lies far down, among the s bands, which pull its lower mark down to −15.6 eV, and can pull its centre too, which comes out at −6.52 eV, so neither is given as a value.", "The remaining notes are on the crystal's structure and ground state.", "The ground state's moments on plutonium are the spins alone, without the orbital moments that spin–orbit coupling brings. The real moments on plutonium, and their order, may be quite different, or they may vanish.", "An order of the f orbitals shifts atoms by up to 0.02 Å, which is averaged out in the structure that is given.", "The electrons with a U may settle in several states, and this is the lowest that a search found in this cell.", "The ground state's band edges weren't searched for again with spin–orbit coupling, so its gap with that may be too wide."]}, "run_times": {"this_property": ["r²SCAN+U single point with density of states (36 atoms, 36 k-points, 160-point k-mesh for the density of states, spin-polarised): 5.3 min on 16 vCPUs (Intel Xeon)."]}}